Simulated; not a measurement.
{"material": "amorphous Si₂N₂O", "defect": "F in place of O", "method": "These results are calculated by density functional theory, in the hybrid HSE06 unless a key names another functional. The film is modelled by 6 periodic cells, with no surface, which were chosen from 32 for a low energy, a wide gap and few dangling bonds. First the learned potential PET-MAD-S 1.6 quenched 1 from the melt at about 60 K/ps, with springs to keep hot anions from pairing; learned NEP potentials quenched 5 from the melt at about 4 K/ps and a chosen density, with springs against gas molecules, and the learned PET-MAD-S 1.6 annealed those. r²SCAN then aged each by keeping whichever of over 100 local disturbances lowered it, and r²SCAN+rVV10 relaxed it to zero stress. Plain r²SCAN then relaxed its atoms once more. Each site is a random O atom of a cell. The film only relaxes about the defect, and isn't melted or annealed with it, so an impurity that was there during growth may be bonded otherwise. Our plane-wave PAW DFT code relaxed each charge at fixed volume and spin, first in r²SCAN (500 eV) from distorted starts and from the neighbouring charges' structures, and then in HSE06 (450 eV) from the best of those, at the k-point (¼, ¼, ¼), with Γ too for the band edges. Spin–orbit coupling and zero-point motion are left out. Charged cells have Kumagai and Oba's correction, and vertical levels that of Gake et al., both in our own code, with the film's dielectric constants from perturbation theory in r²SCAN, at Γ in one to three of its cells.", "known_error": "In our tests, mostly on vacancies, H and main-group guests in oxides and nitrides, a site's thermodynamic level in HSE06 moved by 0.05 eV in VASP at the same structures (root mean square), by 0.2 in a cell four times as large, and by 0.2 with 60% more starts, which moved a mean of six sites by 0.1. Most hardly moved, and a few by 1 eV or more. Those starts moved HSE06's vertical levels by 0.4 eV, and formation energies in both HSE06 and r²SCAN by 0.2, apart from two sites in Si₃N₄. Where we compared them, HSE06's gaps of such cells lay from about 1.5 eV under measured ones (SiO₂ and AlN) to about 1 over (Nb₂O₅), so whether a level near an edge is in a real film's gap isn't settled.", "check_against_measurements": "We found no measured level of an identified defect in an amorphous nitride. In HSE06, eleven vertical levels in amorphous oxides were 0.9 eV from measured absorption, photoemission and detrapping energies (root mean square), which misses our bar of 0.6, though an absorption also has the attraction that these leave out. The error in a change was 1.2 eV, against 2.1 for predicting none. HSE06's thermodynamic levels in two silicate glasses failed against redox potentials in melts: under 80% of pairs were in order, and changes were worse than predicting none. A melt compensates each charge and these cells don't, and the errors follow the defect's charge, by about 1 eV for each unit.", "definitions": "A level is the Fermi level at which two relaxed charges are equal in energy, whatever barrier lies between them. A vertical level keeps the atoms of its first charge, and has no attraction between electron and hole. Each method's edges are its own highest filled and lowest empty levels of the same cell with nothing added. They can be tail states, and they and the film's own traps can lie on the miscoordinated atoms that a fast quench leaves. U is the level at which a charge gains an electron less that at which it loses one. It is given only at sites where every carrier is on or beside the defect, so its mean needn't be the difference of the mean levels. A carrier counts as spread if under about half of it lies in a sphere of 15 atoms' volume. So small a cell can't hold a shallow, hydrogen-like state. A state with no unpaired electron is spin-restricted. Each method has its own state of each charge, which is the lowest that it found, except that one with a spread carrier has to be 0.7 eV lower to count, and one with a carrier trapped elsewhere 0.5 eV. Charges that weren't tried can be lower, as the film itself can trap further carriers. A bond is any contact within 0.45 Å of the covalent radii's sum that no third atom bridges at over 80°. Formation energies have the Fermi level at the method's own valence edge, and exchange atoms with F₂ molecules and O₂ molecules. They leave out what the glass itself gained, where undoing the defect shows a gain. An atom's spin or share is that in its Voronoi cell.", "charges_tried": ["+1", "0", "−1"], "site": "2 of 6", "place_angstrom": [0.87, 5.58, 6.73], "bonds_of_the_O_that_was_there_in_r2scan": "Si at 1.62, Si at 1.63 Å", "the_host_cells_atoms_by_number_of_bonds_in_r2scan": {"N": {"3": 44}, "O": {"2": 21, "3": 1}, "Si": {"4": 43, "5": 1}}, "structure_before_relaxing_made_from_the_r2scan_host": {"lattice_angstrom": [[11.263, -0.016, 0.034], [-0.017, 10.903, 0.056], [0.034, 0.056, 10.665]], "positions_angstrom": {"N1": [6.02, 0.72, 3.54], "N2": [8.65, 7.94, 7.77], "N3": [4.71, 7.51, 4.01], "N4": [7.74, 3.04, 8.18], "N5": [6.32, 3.41, 5.76], "N6": [2.37, 7.29, 5.45], "N7": [6.5, 10.7, 0.97], "N8": [9.62, 5.68, 1.91], "N9": [10.69, 3.6, 8.2], "N10": [6.73, 6.62, 5.93], "N11": [1.25, 10.53, 1.09], "N12": [2.36, 8.03, 0.31], "N13": [1.79, 3.39, 8.07], "N14": [4.74, 6.95, 9.86], "N15": [2.64, 7.97, 8.29], "N16": [6.69, 5.69, 8.48], "N17": [4.61, 8.49, 6.54], "N18": [7.08, 6.24, 0.83], "N19": [3.99, 10.61, 2.2], "N20": [11.16, 1.14, 9.6], "N21": [6.16, 3.87, 10.51], "N22": [10.05, 3.63, 3.53], "N23": [0.13, 8.1, 6.72], "N24": [7.45, 0.67, 6.04], "N25": [9.88, 1.01, 4.5], "N26": [3.45, 3.3, 0.99], "N27": [0.91, 2.76, 0.24], "N28": [10.05, 10.53, 7.37], "N29": [9.3, 9.41, 5.38], "N30": [0.41, 9.38, 9.29], "N31": [7.08, 8.58, 10.02], "N32": [9.05, 10.04, 9.87], "N33": [0.37, 3.45, 5.36], "N34": [3.88, 5.75, 7.33], "N35": [4.93, 4.99, 4.56], "N36": [2.87, 6.47, 2.73], "N37": [0.07, 6.18, 4.13], "N38": [4.34, 9.75, 10.13], "N39": [4.14, 2.52, 3.79], "N40": [4.3, 4.11, 8.98], "N41": [4.5, 10.82, 5.25], "N42": [9.05, 2.83, 6.14], "N43": [6.81, 9.15, 4.66], "N44": [0.33, 7.7, 1.61], "O45": [2.13, 9.99, 6.81], "O46": [8.67, 4.71, 10.08], "O47": [5.34, 8.25, 1.4], "O48": [2.15, 9.01, 3.32], "O49": [10.62, 1.09, 1.84], "O50": [9.45, 7.24, 10.31], "O51": [1.65, 5.37, 0.57], "O52": [4.24, 11.06, 7.78], "O53": [6.55, 0.19, 8.98], "O54": [9.15, 7.69, 3.39], "O55": [7.66, 3.94, 2.01], "O56": [3.64, 3.22, 6.32], "O57": [5.13, 4.85, 2.14], "O58": [8.9, 5.35, 7.1], "O59": [8.79, 10.11, 2.89], "O60": [8.21, 1.54, 2.19], "O61": [2.38, 0.68, 3.57], "O62": [4.5, 1.57, 9.88], "O63": [5.68, 2.27, 1.63], "O64": [7.86, 5.13, 4.17], "O65": [1.39, 3.97, 2.74], "Si66": [9.17, 3.78, 7.54], "Si67": [4.98, 9.83, 1.1], "Si68": [5.76, 7.96, 5.31], "Si69": [3.78, 10.08, 6.59], "Si70": [7.27, 4.25, 9.29], "Si71": [7.35, 10.28, 10.2], "Si72": [10.47, 6.95, 2.75], "Si73": [2.31, 10.43, 2.49], "Si74": [4.16, 0.69, 3.67], "Si75": [7.44, 2.35, 6.53], "Si76": [3.55, 8.22, 9.74], "Si77": [7.74, 6.49, 7.34], "Si78": [1.84, 6.79, 1.35], "Si79": [8.65, 8.37, 9.45], "Si80": [8.77, 5.95, 0.44], "Si81": [2.97, 7.76, 3.92], "Si82": [6.52, 4.7, 1.21], "Si83": [4.6, 3.12, 10.29], "Si84": [6.26, 10.78, 5.0], "Si85": [4.7, 3.4, 5.12], "Si86": [1.82, 3.86, 1.15], "Si87": [3.39, 7.29, 6.86], "Si88": [8.44, 8.99, 4.02], "Si89": [8.8, 4.58, 2.96], "Si90": [10.44, 10.63, 9.03], "Si91": [3.3, 4.08, 7.65], "Si92": [0.54, 2.77, 9.19], "Si93": [6.69, 1.04, 2.08], "Si94": [9.17, 0.13, 5.87], "Si95": [4.92, 0.19, 9.16], "Si96": [4.42, 5.98, 3.3], "Si97": [4.96, 5.7, 8.7], "Si98": [6.57, 5.06, 5.15], "Si99": [0.39, 1.11, 0.57], "Si100": [9.43, 0.71, 2.86], "Si101": [6.05, 7.44, 0.16], "Si102": [0.29, 4.42, 3.88], "Si103": [0.62, 4.0, 6.96], "Si104": [0.92, 8.96, 0.34], "Si105": [0.73, 6.83, 5.68], "Si106": [1.29, 8.92, 7.8], "Si107": [9.85, 8.82, 6.84], "Si108": [4.48, 3.11, 2.29], "Si109": [10.15, 2.64, 4.91], "F110": [0.87, 5.58, 6.73]}}, "gap_in_hse06_ev": 4.63, "gap_in_r2scan_ev": 3.67, "levels": [{"charges": "+1/0", "above_valence_edge_in_hse06_ev": 2.96, "below_conduction_edge_in_hse06_ev": 1.67, "above_valence_edge_in_r2scan_ev": 2.24, "notes_on_hse06": ["Here the spin changes on the atoms beside the F, and hardly on the F itself."]}, {"charges": "0/−1", "above_valence_edge_in_hse06_ev": 2.66, "below_conduction_edge_in_hse06_ev": 1.96, "above_valence_edge_in_r2scan_ev": 1.99, "notes_on_hse06": ["Here the spin changes on the atoms beside the F, and hardly on the F itself."]}, {"charges": "+1/−1", "above_valence_edge_in_hse06_ev": 2.81, "below_conduction_edge_in_hse06_ev": 1.81, "above_valence_edge_in_r2scan_ev": 2.11}], "vertical_levels": [{"from_charge": "0", "to_charge": "+1", "above_valence_edge_in_hse06_ev": 0.91, "below_conduction_edge_in_hse06_ev": 3.72}, {"from_charge": "0", "to_charge": "−1", "above_valence_edge_in_hse06_ev": 4.8, "below_conduction_edge_in_hse06_ev": -0.17, "notes_on_hse06": ["Here it lies within the conduction band."]}], "u_by_charge_in_hse06_ev": {"0": -0.3}, "states_in_hse06": [{"charge": "+1", "unpaired_electrons": 0, "lowest_of_the_charges_tried_at_fermi_levels": "below 2.81 eV", "formation_energy_in_hse06_ev": -0.7, "formation_energy_in_r2scan_ev": -0.02, "correction_included_in_hse06_ev": 0.29, "bonds_of_the_added_F": "Si at 1.73, Si at 1.82 Å", "unpaired_electrons_tried_in_either_method": [0], "starts": {"HSE06": 1, "r²SCAN": 7}, "largest_force_ev_per_angstrom": 0.04, "relaxed_positions_of_atoms_that_moved_over_0.15_angstrom": {"Si105": [0.71, 6.97, 5.57]}}, {"charge": "0", "unpaired_electrons": 1, "carriers": "on or beside the defect", "formation_energy_in_hse06_ev": 2.26, "formation_energy_in_r2scan_ev": 2.21, "bonds_of_the_added_F": "Si at 1.60 Å", "atoms_with_most_spin": [{"atom": "Si105", "spin": 0.59, "from_the_added_atom_angstrom": 2.6, "bonds": "N at 1.73, N at 1.77, N at 1.83 Å"}], "unpaired_electrons_tried_in_either_method": [1], "starts": {"HSE06": 1, "r²SCAN": 14}, "largest_force_ev_per_angstrom": 0.01, "relaxed_positions_of_atoms_that_moved_over_0.15_angstrom": {"Si105": [0.62, 7.5, 5.2], "F110": [0.92, 5.53, 6.89]}}, {"charge": "−1", "unpaired_electrons": 0, "carriers": "on or beside the defect", "lowest_of_the_charges_tried_at_fermi_levels": "above 2.81 eV", "formation_energy_in_hse06_ev": 4.93, "formation_energy_in_r2scan_ev": 4.2, "correction_included_in_hse06_ev": 0.26, "bonds_of_the_added_F": "Si at 1.59 Å", "shortest_new_or_shortened_unbridged_contacts_between_the_films_cations": ["Si91–Si103 at 2.30 Å"], "unpaired_electrons_tried_in_either_method": [0, 2], "starts": {"HSE06": 1, "r²SCAN": 19}, "largest_force_ev_per_angstrom": 0.039, "relaxed_positions_of_atoms_that_moved_over_0.15_angstrom": {"N9": [10.89, 3.68, 8.29], "N13": [1.62, 2.18, 8.04], "N20": [10.83, 1.07, 9.86], "N21": [6.03, 3.93, 10.4], "N34": [4.02, 5.87, 7.2], "N40": [4.02, 4.22, 8.91], "N42": [9.18, 2.82, 6.25], "O49": [10.71, 1.09, 2.08], "O56": [3.8, 3.21, 6.33], "Si66": [9.36, 3.82, 7.63], "Si83": [4.44, 3.19, 10.16], "Si91": [3.17, 4.3, 7.4], "Si92": [0.46, 2.45, 9.21], "Si99": [0.31, 1.07, 0.7], "Si103": [1.04, 3.47, 7.1], "F110": [0.47, 5.75, 6.65]}}]}